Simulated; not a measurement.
{"formula": "C6H9CdCl2N3S", "space_group": "P-1", "property": "relaxed structure and formation energy", "method": {"name": "r²SCAN+rVV10", "program": "dft", "known_error": "On molecular and organic crystals with hydrogen in our tests, none with a Hubbard U, it put 14 formation energies 0.1 eV per atom below their measured enthalpies, and made volumes 5% too small, on average. Its competing phases and elements may have used any of our builds. Put on one zero, their energies agreed within 0.13 meV per atom in nine of ten, but about one magnetic run in fifty ended in another state."}, "notes": ["The hull is built from a list of measured and predicted phases of these elements, in the same method. Most of those were relaxed by a learned potential and then loosely by DFT, which in a few left the potential's cell as it was.", "The formation energy leaves out zero-point energy, which matters with so much hydrogen, and in our tests those of compounds rich in N–H bonds lay 0.06 to 0.19 eV per atom below their measured enthalpies.", "The cohesive energy is relative to free atoms, and not to free molecules.", "An organic compound can lie far above the hull and still keep, since its bonds change only over high barriers.", "The groups are judged by their atoms' distances, and leave out bonds to metals.", "A label such as C1 counts that element's sites, in the structure's order.", "Our list of phases has no other structure of this formula, so none was compared.", "In a crystal of molecules, the gap in r²SCAN+rVV10 was typically 35 to 45% narrower than by G₀W₀ in our tests."], "values": {"formation_energy_eV_per_atom": -0.262, "energy_above_hull_meV_per_atom": 221, "cohesive_energy_eV_per_atom": 4.29, "band_gap_eV": 3.4, "gap_is_direct": false, "least_direct_gap_eV": 3.46, "density_g_per_cm3": 2.17, "volume_Å3_per_atom": 11.79, "magnetic_order": "none", "covalent_groups_of_non_metals_per_formula_unit": {"C6H9N3S": 1}, "dimensions_of_bonding": 0, "is_polar": false, "nearest_neighbours_Å": {"N–H": 1.02, "C–H": 1.08, "C–N": 1.31, "N–N": 1.37, "C–S": 1.7, "H–Cl": 2.28, "Cd–N": 2.33, "Cd–Cl": 2.48}, "neighbours": {"Cd": "1 N at 2.33 Å, 3 Cl (1 at 2.48, 1 at 2.55 and 1 at 2.62 Å) and 1 S at 2.59 Å [CdNCl₃S trigonal bipyramid]", "C1 and C5": "3 H at 1.09 Å and 1 C at 1.48 Å", "C2 and C4": "2 C at 1.37 to 1.48 Å and 1 N at 1.32 to 1.39 Å", "C3": "1 H at 1.08 Å and 2 C at 1.37 and 1.41 Å (C–C–C 107°)", "C6": "2 N at 1.31 and 1.39 Å (118° apart) and 1 S at 1.70 Å", "N1": "1 N at 1.37 Å and 2 C at 1.39 Å", "N2": "1 C at 1.32 Å, 1 N at 1.37 Å (C–N–N 107°) and 1 Cd at 2.33 Å", "N3": "2 H at 1.02 Å (115° apart) and 1 C at 1.31 Å", "H1, H2, H3, H4, H5, H8 and H9": "1 C at 1.08 to 1.09 Å", "H6 and H7": "1 N at 1.02 Å, facing 1 Cl at 2.28 to 2.34 Å (N–H···Cl 142 to 156°)", "S": "1 C at 1.70 Å and 1 Cd at 2.59 Å (C–S–Cd 101°)", "Cl1": "2 Cd at 2.55 and 2.62 Å (93° apart)", "Cl2": "2 H at 2.28 and 2.34 Å (bonded to other atoms) and 1 Cd at 2.48 Å"}, "shortest_distances_of_other_pairs_Å": {"Cd–Cd": 3.76}, "lowest_mixture_of_other_formulas": [{"formula": "NH4Cl", "space_group": "P-43m", "share_of_atoms": 0.545, "formation_energy_eV_per_atom": -0.706, "structure_is_from": "the Materials Project"}, {"formula": "C", "share_of_atoms": 0.25}, {"formula": "C3H6N6", "space_group": "P2_1/c", "share_of_atoms": 0.114, "formation_energy_eV_per_atom": -0.23}, {"formula": "CdS", "space_group": "P6_3mc", "share_of_atoms": 0.091, "formation_energy_eV_per_atom": -0.786, "structure_is_from": "the Materials Project"}], "energy_above_that_mixture_meV_per_atom": 221}, "measured": ["Measured at 150 K: a = 7.744 Å, b = 8.687 Å, c = 8.756 Å, α = 90.21°, β = 110.43° and γ = 103.07° (Acta Crystallographica E, 2005; COD 2205618). The relaxed volume is 3.1% smaller. In the measured cell, the relaxed fractional coordinates put every atom but H within 0.10 Å of its measured place, and every H within 0.54 Å. A measured place of H is often rough, above all where it was found with X-rays, which hardly see H and put it too near the atom that it is bonded to.", "Measured: volume 12.17 Å³/atom (150 K, diffraction)."], "structure": {"cell": {"a": 7.62, "b": 8.634, "c": 8.714, "alpha": 89.52, "beta": 110.79, "gamma": 103.81}, "sites": [["Cd", "2i", 0.2157, 0.0948, 0.1886], ["C", "2i", 0.2068, 0.3845, 0.7794], ["C", "2i", 0.2345, 0.3836, 0.6198], ["C", "2i", 0.2369, 0.5052, 0.5181], ["C", "2i", 0.2588, 0.4454, 0.3776], ["C", "2i", 0.2689, 0.5285, 0.2302], ["C", "2i", 0.2672, 0.1021, 0.587], ["N", "2i", 0.2553, 0.2548, 0.5391], ["N", "2i", 0.2684, 0.2947, 0.3903], ["N", "2i", 0.3132, 0.0806, 0.7446], ["H", "2i", 0.0987, 0.279, 0.7872], ["H", "2i", 0.1238, 0.5142, 0.1374], ["H", "2i", 0.1599, 0.4914, 0.7935], ["H", "2i", 0.2264, 0.6239, 0.5439], ["H", "2i", 0.3315, 0.6567, 0.2622], ["H", "2i", 0.329, 0.9707, 0.7822], ["H", "2i", 0.3593, 0.1689, 0.8369], ["H", "2i", 0.3412, 0.3911, 0.8844], ["H", "2i", 0.3538, 0.4794, 0.1747], ["S", "2i", 0.2242, 0.947, 0.4496], ["Cl", "2i", 0.0942, 0.8318, 0.993], ["Cl", "2i", 0.5061, 0.2202, 0.1226]], "relaxed_in": "r²SCAN+rVV10", "before_relaxation": {"source": "a measured one from the Crystallography Open Database", "space_group": "P-1", "cell": {"a": 7.744, "b": 8.687, "c": 8.756, "alpha": 90.21, "beta": 110.43, "gamma": 103.07}, "sites": [["Cd", "2i", 0.2117, 0.0943, 0.1865], ["C", "2i", 0.2157, 0.388, 0.7846], ["C", "2i", 0.2381, 0.386, 0.6223], ["C", "2i", 0.2397, 0.506, 0.5224], ["C", "2i", 0.2552, 0.4441, 0.3791], ["C", "2i", 0.2633, 0.5273, 0.2319], ["C", "2i", 0.2656, 0.1035, 0.5841], ["N", "2i", 0.2531, 0.2553, 0.5389], ["N", "2i", 0.2613, 0.2944, 0.3882], ["N", "2i", 0.3136, 0.0813, 0.7401], ["H", "2i", 0.1171, 0.2926, 0.7878], ["H", "2i", 0.1537, 0.4721, 0.133], ["H", "2i", 0.1749, 0.4869, 0.7983], ["H", "2i", 0.2315, 0.6163, 0.5459], ["H", "2i", 0.2568, 0.6397, 0.2475], ["H", "2i", 0.3246, 0.9739, 0.7768], ["H", "2i", 0.3394, 0.1718, 0.8222], ["H", "2i", 0.3392, 0.3889, 0.8737], ["H", "2i", 0.385, 0.5258, 0.2167], ["S", "2i", 0.2217, 0.9493, 0.4445], ["Cl", "2i", 0.0908, 0.8327, 0.9914], ["Cl", "2i", 0.4961, 0.2116, 0.1226]]}}, "notes_on_the_results": {"notes": ["DFT reaches this structure both by itself and after a learned potential has taken the relaxation's first steps. No distortion of lower symmetry was looked for, except any that an order of spins or orbitals brings, so the crystal may be unstable against one.", "Through its 1 N, 1 S and 3 Cl, Cd shares an edge with 1 Cd. That count leaves out C.", "The strongest bonds, judged by their lengths, form separate Cd₂C₁₂N₆H₁₈S₂Cl₄ groups, and the shortest contact between those is H–Cl at 2.28 Å. Between atoms other than H it is N–Cl at 3.20 Å.", "The formation energy is relative to hcp Cd, graphite, N₂ molecules, H₂ molecules, orthorhombic S₈ and Cl₂ molecules.", "No moments survive from a start with parallel spins.", "The band gap is indirect, from Γ to the zone-boundary point k = (0, 0.5, −0.5). The least direct gap lies at a point near k = (0.25, −0.56, 0.36). Here k is in the reciprocal axes of the conventional cell."]}, "run_times": {"relaxation_and_ground_state": ["The learned potential PET-MAD, first guess at the structure, which DFT may not use (44 atoms): 40 s on 4 vCPUs (AMD EPYC).", "r²SCAN+rVV10 single point, 2 runs (44 atoms, 18 k-points, spin-polarised): 13 to 16 s each on 16 vCPUs.", "r²SCAN+rVV10 relaxation, 3 runs (44 atoms): from 19 s (12 k-points, 11 steps) to 36 s (18 k-points, 15 steps) on 16 vCPUs, summing to 82 s.", "r²SCAN+rVV10 single point with band energies, 3 runs (44 atoms, 3×3×3 k-mesh): from 10 s (bands at 15 k-points) to 66 s (bands at 106 k-points) on 16 vCPUs, summing to 92 s.", "Together these used 57 vCPU-minutes."]}}